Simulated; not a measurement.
{"formula": "Ag2Au3F6", "space_group": "R-3c", "property": "relaxed structure and formation energy", "method": {"name": "r²SCAN", "program": "dft", "known_error": "On oxides and halides in our tests, it missed measured formation enthalpies by 0.07 eV per atom and volumes by 1% on average. Its competing phases and elements may have used any of our builds. Put on one zero, their energies agreed within 0.13 meV per atom in nine of ten, but about one magnetic run in fifty ended in another state."}, "notes": ["A learned potential took the relaxation's first steps, and DFT finished it. No distortion of lower symmetry was looked for, except any that an order of spins or orbitals brings, so the crystal may be unstable against one.", "The values with spin–orbit coupling rest on a further run, with no atom moved. All the others leave it out.", "The hull is built from a list of measured and predicted phases of these elements, in the same method. Most of those were relaxed by a learned potential and then loosely by DFT, which in a few left the potential's cell as it was.", "In our tests the cohesive energies of 22 transition metals missed by 0.4 eV per atom on average, and a compound carries its elements' errors in proportion.", "The states at the Fermi level are averaged over about 0.1 eV.", "The formation energy is relative to fcc Ag, fcc Au and F₂ molecules.", "Our list of phases has no other structure of this formula, so none was compared."], "values": {"formation_energy_eV_per_atom": -0.997, "energy_above_hull_meV_per_atom": 82, "cohesive_energy_eV_per_atom": 2.93, "band_gap_eV": 0.0, "states_at_fermi_level_per_eV_per_atom": 0.41, "unenhanced_sommerfeld_coefficient_mJ_per_K2_per_mol_of_atoms": 0.96, "density_g_per_cm3": 8.95, "volume_Å3_per_atom": 15.54, "magnetic_order": "none", "formation_energy_with_spin_orbit_eV_per_atom": -1.002, "band_gap_with_spin_orbit_eV": 0.0, "states_at_fermi_level_with_spin_orbit_per_eV_per_atom": 0.42, "dimensions_of_bonding": 3, "is_polar": false, "nearest_neighbours_Å": {"Au–F": 2.0, "Ag–F": 2.38}, "neighbours": {"Ag": "6 F at 2.38 Å and 3 Ag at 3.02 Å [AgF₆ octahedron, angles 78 to 101°]", "Au": "2 F at 2.00 Å (180° apart) and 6 Au (4 at 3.01 and 2 at 3.03 Å)", "F": "1 Au at 2.00 Å and 2 Ag at 2.38 Å"}, "lowest_mixture_of_other_formulas": [{"formula": "AgAuF4", "space_group": "I4/mcm", "share_of_atoms": 0.727, "formation_energy_eV_per_atom": -1.29, "structure_is_from": "the Materials Project"}, {"formula": "Au", "share_of_atoms": 0.151}, {"formula": "AgF", "space_group": "P6_3/mmc", "share_of_atoms": 0.121, "formation_energy_eV_per_atom": -1.159, "structure_is_from": "our own calculations"}], "energy_above_that_mixture_meV_per_atom": 82}, "structure": {"cell": {"a": 5.223, "c": 43.402}, "sites": [["Ag", "12c", 0, 0, 0.1667], ["Au", "18e", 0.3346, 0, 0.25], ["F", "36f", -0.0001, 0.3324, 0.8707]], "relaxed_in": "r²SCAN", "before_relaxation": {"source": "a calculated one from the Alexandria database", "space_group": "R-3c", "cell": {"a": 5.37, "c": 43.797}, "sites": [["Ag", "12c", 0, 0, 0.1668], ["Au", "18e", 0.3342, 0, 0.25], ["F", "36f", 0.001, 0.3322, 0.8703]]}}, "notes_on_the_results": {"notes": ["Through its 6 F, Ag shares edges with 3 Ag. That count leaves out Au.", "The AgF in the mixture lies 20 meV per atom below a measured form, which is in space group Fm-3m (COD 9008598).", "No lower state came from starting with parallel or opposed spins.", "Its Fermi level lies about 0.3 eV below a gap of about 0.6 eV, with 2 holes between them for every 22 atoms."]}, "run_times": {"relaxation_and_ground_state": ["The learned potential PET-MAD, first guess at the structure, which DFT may not use (22 atoms): 19 s on 4 vCPUs (AMD EPYC).", "r²SCAN single point, 12 runs (22 atoms): from 10 s (64 k-points, light settings) to 32 s (64 k-points, spin-polarised, light settings) on 4 vCPUs (AMD EPYC), summing to 4.4 min.", "r²SCAN single point, 10 runs: from 13 s (22 atoms, 338 k-points) to 69 s (44 atoms, 64 k-points, spin-polarised, light settings) on 16 vCPUs, summing to 5.3 min.", "r²SCAN relaxation (22 atoms, 128 k-points, 7 steps): 18 s on 16 vCPUs (AMD EPYC).", "r²SCAN single point with band energies (22 atoms, 169 k-points, bands at 94 k-points): 24 s on 16 vCPUs (AMD EPYC).", "r²SCAN single point with density of states (22 atoms, 64 k-points, 512-point k-mesh for the density of states): 12 s on 16 vCPUs (AMD EPYC).", "r²SCAN+SOC single point with density of states (22 atoms, 64 k-points, 512-point k-mesh for the density of states): 44 s on 16 vCPUs (AMD EPYC).", "Together these used 2.2 vCPU-hours."]}}